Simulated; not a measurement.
{"formula": "AgPbScF6", "space_group": "P-31c", "property": "refractive index and optical absorption", "method": {"name": "r²SCAN by independent particles, moved to HSE06's gap, without excitons, local fields, phonons or spin–orbit coupling", "program": "dft", "known_error": "In our tests on 54 crystals with direct gaps over 1.2 eV, it missed the refractive index measured below the gap by 3% on average, while Abbe numbers were about a quarter too high, and absorption near the edge was often only half the measured."}, "notes": ["If p, d or f levels of Pb form a band edge, spin–orbit coupling mixes them, which can brighten a weak or forbidden transition, though not one that parity forbids.", "The onsets share the error of HSE06's gap. In our tests on ten halides of Tl or Pb, HSE06 without spin–orbit coupling missed the measured gap by 0.3 eV on average, either way.", "In our tests on five halides of Tl or Pb, HSE06's gap with the coupling was 0.4 to 1.0 eV narrower than the measured one.", "The remaining notes are on the crystal's structure and ground state.", "r²SCAN puts Cu's and Ag's filled d levels too high, so such a compound's gap is typically 1 to 2 eV too narrow, and can close.", "With spin–orbit coupling a gap in r²SCAN is usually too narrow, so it needn't be nearer the real one than the gap without."], "caution": "Some of these results are doubtful; see the notes after them.", "structure": {"cell": {"a": 5.876, "c": 9.986}, "sites": [["Ag", "2c", "1/3", "2/3", 0.25], ["Pb", "2b", 0, 0, 0], ["Sc", "2d", "2/3", "1/3", 0.25], ["F", "12i", 0.055, 0.3757, 0.6359]], "relaxed_in": "r²SCAN", "starting_structure": "a calculated one from the Alexandria database"}, "values": {"refractive_index_at_long_wavelengths": 1.61, "electronic_permittivity": 2.58, "refractive_index_at_589_nm": 1.62, "refractive_index_at_589_nm_by_polarisation": {"across c": 1.63, "along c": 1.61}, "birefringence_at_long_wavelengths": 0.015, "birefringence_at_589_nm": 0.015, "abbe_number": 49, "onset_of_direct_absorption_at_1_per_μm_eV": 5.63, "onset_above_band_gap_eV": 0.49, "onset_of_direct_absorption_at_10_per_μm_eV": 6.56, "direct_absorption_at_589_nm_per_μm": 0, "efficiency_of_an_ideal_solar_cell_0.5_μm_thick_by_direct_absorption_percent": 0.0}, "ground_state": {"method": "r²SCAN", "program": "dft", "energy_above_hull_meV_per_atom": 48, "magnetic_order": "none"}, "notes_on_the_results": {"notes": ["Every transition is moved up by 1.49 eV, which makes the least direct gap 5.27 eV, as in HSE06. The band gap in HSE06 is 5.13 eV, and without phonons nothing is absorbed between the two.", "The transition across r²SCAN's least direct gap, at Γ, is forbidden or nearly so: its Kane energy 2|p|²/m is under 0.01 eV. The first transition at that point whose mean Kane energy is 1 eV or more lies 1.15 eV higher.", "Direct absorption that is under 1 per μm, but can still matter in a thick piece, begins at the least direct gap of 5.27 eV.", "The polarisations' onsets lie close together: their spread, from where one reaches 1 per μm to where all do, is 0.06 eV.", "Up to 12 eV, the mean ε₂, smoothed by 0.1 eV, has 5 peaks, of which the lowest in energy and the most prominent are 0.36 at 5.9 eV, 2.4 at 7.5 eV, 4.0 at 9.1 eV and 3.4 at 10.0 eV.", "Spin–orbit coupling, which is left out, narrows the least direct gap by 0.35 eV, and may move the onsets by as much."]}, "run_times": {"this_property": ["HSE06 single point with band energies (18 atoms, 32 k-points, bands at 2 k-points): 43 s on 16 vCPUs (Intel Xeon).", "r²SCAN single point with independent-particle optics (18 atoms, 75 k-points, 157 bands, k·p interpolation between the k-points): 78 s on 4 vCPUs (Intel Xeon).", "r²SCAN single point with independent-particle optics (18 atoms, 75 k-points, 1 k-point for the optics, 44 empty bands): 25 s on 4 vCPUs (Intel Xeon).", "Together these used 18 vCPU-minutes."]}}